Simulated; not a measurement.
{"material": "amorphous TeO₂", "defect": "Ge in place of Te", "method": "These results are calculated by density functional theory, in the hybrid HSE06 unless a key names another functional. The film is modelled by 6 periodic cells, with no surface, which were chosen from 8 for a low energy and a wide gap. First the learned potential PET-MAD-S 1.6 quenched them from the melt at about 50 K/ps, with springs to keep hot anions from pairing. r²SCAN then aged each by keeping whichever of over 100 local disturbances lowered it, and r²SCAN+rVV10 relaxed it to zero stress. Plain r²SCAN then relaxed its atoms once more. Each site is a random Te atom of a cell. The film only relaxes about the defect, and isn't melted or annealed with it, so an impurity that was there during growth may be bonded otherwise. Our plane-wave PAW DFT code relaxed each charge at fixed volume and spin, first in r²SCAN (500 eV) from distorted starts and from the neighbouring charges' structures, and then in HSE06 (450 eV) from the best of those, at Γ. Spin–orbit coupling and zero-point motion are left out. Charged cells have Kumagai and Oba's correction, and vertical levels that of Gake et al., both in our own code, with the film's dielectric constants from perturbation theory in r²SCAN, at Γ in one to three of its cells.", "known_error": "In our tests, mostly on vacancies, H and main-group guests in oxides and nitrides, a site's thermodynamic level in HSE06 moved by 0.05 eV in VASP at the same structures (root mean square), by 0.2 in a cell four times as large, and by 0.2 with 60% more starts, which moved a mean of six sites by 0.1. Most hardly moved, and a few by 1 eV or more. Those starts moved HSE06's vertical levels by 0.4 eV, and formation energies in both HSE06 and r²SCAN by 0.2, apart from two sites in Si₃N₄. Where we compared them, HSE06's gaps of such cells lay from about 1.5 eV under measured ones (SiO₂ and AlN) to about 1 over (Nb₂O₅), so whether a level near an edge is in a real film's gap isn't settled.", "check_against_measurements": "In HSE06, eleven vertical levels in amorphous oxides were 0.9 eV from measured absorption, photoemission and detrapping energies (root mean square), which misses our bar of 0.6, though an absorption also has the attraction that these leave out. The error in a change was 1.2 eV, against 2.1 for predicting none. HSE06's thermodynamic levels in two silicate glasses failed against redox potentials in melts: under 80% of pairs were in order, and changes were worse than predicting none. A melt compensates each charge and these cells don't, and the errors follow the defect's charge, by about 1 eV for each unit.", "definitions": "A level is the Fermi level at which two relaxed charges are equal in energy, whatever barrier lies between them. A vertical level keeps the atoms of its first charge, and has no attraction between electron and hole. Each method's edges are its own highest filled and lowest empty levels of the same cell with nothing added. They can be tail states, and they and the film's own traps can lie on the miscoordinated atoms that a fast quench leaves. U is the level at which a charge gains an electron less that at which it loses one. It is given only at sites where every carrier is on or beside the defect, and the spin on the Ge changes in both steps with no bond between anions made or broken, so its mean needn't be the difference of the mean levels. A carrier counts as spread if under about half of it lies in a sphere of 15 atoms' volume. So small a cell can't hold a shallow, hydrogen-like state. A state with no unpaired electron is spin-restricted. Each method has its own state of each charge, which is the lowest that it found, except that one with a spread carrier has to be 0.7 eV lower to count, and one with a carrier trapped elsewhere 0.5 eV. Charges that weren't tried can be lower, as the film itself can trap further carriers. A bond is any contact within 0.45 Å of the covalent radii's sum that no third atom bridges at over 80°. Formation energies have the Fermi level at the method's own valence edge, and exchange atoms with Ge and trigonal Te. They leave out what the glass itself gained, where undoing the defect shows a gain. If the Ge held all the change, its formal valence would be the charge plus 4. An atom's spin or share is that in its Voronoi cell.", "charges_tried": ["+1", "0", "−1", "−2"], "site": "1 of 6", "place_angstrom": [11.28, 2.83, 10.88], "bonds_of_the_Te_that_was_there_in_r2scan": "O at 1.86, O at 1.91, O at 1.95 Å", "the_host_cells_atoms_by_number_of_bonds_in_r2scan": {"O": {"1": 5, "2": 60, "3": 3}, "Te": {"3": 7, "4": 22, "5": 5}}, "structure_before_relaxing_made_from_the_r2scan_host": {"lattice_angstrom": [[11.894, 0.206, -0.217], [0.2, 11.79, -0.19], [-0.205, -0.193, 11.288]], "positions_angstrom": {"O1": [2.21, 4.46, 8.85], "O2": [6.53, 3.97, 1.9], "O3": [2.12, 2.69, 11.15], "O4": [11.1, 4.99, 8.81], "O5": [1.44, 1.17, 5.72], "O6": [6.13, 6.05, 4.78], "O7": [7.76, 10.68, 8.8], "O8": [3.47, 2.15, 4.01], "O9": [0.58, 11.64, 7.72], "O10": [4.04, 11.65, 2.13], "O11": [8.65, 6.11, 3.17], "O12": [6.96, 3.27, 10.67], "O13": [4.02, 6.39, 2.99], "O14": [11.91, 0.46, 3.12], "O15": [9.44, 11.64, 6.74], "O16": [11.29, 5.14, 3.7], "O17": [0.77, 2.65, 7.85], "O18": [10.37, 1.85, 8.34], "O19": [0.16, 1.11, 0.31], "O20": [1.53, 3.84, 5.08], "O21": [10.09, 8.66, 6.51], "O22": [5.46, 8.02, -0.39], "O23": [8.98, 9.39, 4.26], "O24": [7.73, 1.47, 8.66], "O25": [0.63, 7.56, 5.93], "O26": [10.71, 2.7, 3.74], "O27": [9.39, 2.39, 10.83], "O28": [6.33, 3.64, 8.11], "O29": [0.35, 8.3, 0.06], "O30": [11.64, 10.17, 4.73], "O31": [12.02, 7.44, 8.4], "O32": [8.0, 5.2, 6.69], "O33": [4.45, 2.4, 1.49], "O34": [3.13, 10.97, 8.52], "O35": [6.31, 9.31, 4.56], "O36": [0.74, 5.66, 11.02], "O37": [1.7, 5.24, 2.71], "O38": [11.4, 3.94, 1.26], "O39": [2.45, 9.65, 5.96], "O40": [6.12, 10.71, 0.48], "O41": [1.03, 10.29, 10.0], "O42": [5.08, 10.09, 6.92], "O43": [4.25, 8.02, 4.93], "O44": [8.81, 5.07, 0.49], "O45": [7.54, 7.85, 6.52], "O46": [4.6, 9.09, 2.47], "O47": [10.01, 6.34, 5.62], "O48": [10.79, 3.91, 6.27], "O49": [5.95, 3.59, 5.44], "O50": [4.11, 0.69, 6.38], "O51": [7.52, 6.53, 9.45], "O52": [8.77, 10.65, 0.3], "O53": [3.41, 1.8, 8.74], "O54": [6.19, 1.81, 3.61], "O55": [4.81, 6.1, 9.04], "O56": [1.64, 10.48, 1.33], "O57": [2.61, 7.63, 10.27], "O58": [3.59, 5.32, 0.14], "O59": [3.02, 0.16, 11.17], "O60": [1.59, 7.94, 3.24], "O61": [7.55, 11.6, 4.53], "O62": [8.55, 2.24, 5.02], "O63": [9.66, 8.86, 9.7], "O64": [9.25, 0.77, 2.26], "O65": [7.17, 1.32, 0.73], "O66": [2.77, 7.43, 7.61], "O67": [7.71, 7.5, 0.85], "O68": [11.44, 9.77, 2.12], "Te69": [6.1, 5.13, 6.54], "Te70": [9.26, 6.58, 1.53], "Te71": [10.16, 0.87, 3.9], "Te72": [7.91, 9.32, 10.11], "Te73": [1.35, 8.66, 7.29], "Te74": [10.76, 8.46, 4.71], "Te75": [4.12, 7.83, 9.1], "Te76": [2.84, 1.34, 1.45], "Te77": [12.37, 4.76, 7.45], "Te78": [7.64, 11.56, 1.57], "Te79": [4.21, 9.98, 5.25], "Te80": [1.49, 0.18, 9.62], "Te81": [2.44, 6.72, 0.54], "Te82": [5.63, 7.49, 3.6], "Te83": [6.3, 6.21, 10.78], "Te84": [2.8, 2.44, 5.76], "Te85": [0.64, 3.61, 3.24], "Te86": [5.13, 3.34, 3.06], "Te87": [1.01, 10.26, 3.34], "Te88": [6.88, 1.57, 5.43], "Te89": [11.19, 6.9, 9.94], "Te90": [11.53, 1.53, 6.77], "Te91": [3.37, 3.54, 10.01], "Te92": [9.76, 4.54, 4.77], "Te93": [4.47, 0.24, 8.17], "Te94": [7.79, 9.93, 5.64], "Te95": [7.96, 3.34, 9.02], "Te96": [9.04, 7.0, 7.18], "Te97": [11.92, 10.37, 0.14], "Te98": [2.41, 6.52, 4.06], "Te99": [9.42, 11.98, 8.54], "Te100": [8.15, 3.11, 1.05], "Te101": [4.36, 10.14, 0.96], "Ge102": [11.28, 2.83, 10.88]}}, "gap_in_hse06_ev": 4.0, "gap_in_r2scan_ev": 3.18, "levels": [{"charges": "+1/0", "above_valence_edge_in_hse06_ev": 0.81, "below_conduction_edge_in_hse06_ev": 3.2, "above_valence_edge_in_r2scan_ev": 0.44, "notes_on_hse06": ["Here a carrier lies mainly on the film's atoms beyond the defect's first neighbours at charge +1, in a trap that the film has anyway or that the defect made."]}, {"charges": "0/−1", "above_valence_edge_in_hse06_ev": 2.79, "below_conduction_edge_in_hse06_ev": 1.21, "above_valence_edge_in_r2scan_ev": 2.72, "notes_on_hse06": ["Here a carrier lies mainly on the film's atoms beyond the defect's first neighbours at charge −1, in a trap that the film has anyway or that the defect made."]}, {"charges": "−1/−2", "above_valence_edge_in_hse06_ev": 2.1, "below_conduction_edge_in_hse06_ev": 1.9, "above_valence_edge_in_r2scan_ev": 1.22, "notes_on_hse06": ["Here a carrier lies mainly on the film's atoms beyond the defect's first neighbours at charge −1 and −2, in a trap that the film has anyway or that the defect made."]}, {"charges": "0/−2", "above_valence_edge_in_hse06_ev": 2.45, "below_conduction_edge_in_hse06_ev": 1.55, "above_valence_edge_in_r2scan_ev": 1.97, "notes_on_hse06": ["Here a carrier lies mainly on the film's atoms beyond the defect's first neighbours at charge −2, in a trap that the film has anyway or that the defect made."]}], "states_in_hse06": [{"charge": "+1", "unpaired_electrons": 1, "carriers": "some trapped elsewhere in the film", "lowest_of_the_charges_tried_at_fermi_levels": "below 0.81 eV", "formation_energy_in_r2scan_ev": -1.68, "correction_included_in_hse06_ev": -0.01, "bonds_of_the_added_Ge": "O at 1.74, O at 1.76, O at 1.77, O at 1.81 Å", "atoms_with_most_spin": [{"atom": "Te80", "spin": 0.26, "from_the_added_atom_angstrom": 3.6, "bonds": "O at 1.88, O at 2.00, O at 2.00, O at 2.07, O at 2.12, O at 2.45 Å"}, {"atom": "O19", "spin": 0.19, "from_the_added_atom_angstrom": 1.8, "bonds": "Ge at 1.76, Te at 2.12 Å"}, {"atom": "O9", "spin": 0.16, "from_the_added_atom_angstrom": 4.3, "bonds": "Te at 1.96, Te at 2.00 Å"}, {"atom": "O53", "spin": 0.15, "from_the_added_atom_angstrom": 4.7, "bonds": "Te at 2.03, Te at 2.11, Te at 2.45 Å"}], "other_minima": [{"uncorrected_energy_over_this_in_hse06_ev": 0.29, "unpaired_electrons": 1}], "unpaired_electrons_tried_in_either_method": [1], "starts": {"HSE06": 3, "r²SCAN": 11}, "largest_force_ev_per_angstrom": 0.034, "relaxed_positions_of_atoms_that_moved_over_0.15_angstrom": {"O1": [2.28, 4.43, 9.04], "O3": [2.19, 2.75, 11.29], "O4": [11.34, 4.14, 9.63], "O5": [1.36, 1.37, 5.68], "O6": [5.56, 6.09, 5.19], "O7": [8.1, 10.28, 8.8], "O9": [0.6, 11.81, 7.83], "O11": [8.25, 5.88, 3.38], "O15": [9.47, 11.49, 6.69], "O16": [11.17, 5.07, 3.66], "O18": [10.22, 1.82, 8.2], "O19": [0.27, 1.31, -0.32], "O20": [1.57, 3.98, 4.96], "O22": [5.32, 7.98, -0.35], "O24": [7.81, 1.16, 8.87], "O28": [6.46, 3.21, 7.97], "O29": [0.54, 8.45, -0.02], "O31": [11.44, 6.8, 8.78], "O32": [7.83, 5.22, 6.8], "O35": [6.22, 9.31, 4.71], "O36": [0.86, 5.79, 11.22], "O38": [11.49, 3.93, 1.13], "O39": [2.43, 9.91, 5.89], "O43": [4.07, 8.2, 4.87], "O44": [8.75, 5.16, 0.62], "O45": [7.61, 7.83, 6.28], "O46": [4.79, 9.12, 2.48], "O47": [10.02, 6.18, 5.73], "O48": [10.82, 3.75, 6.35], "O49": [6.13, 3.54, 5.28], "O50": [4.01, 0.82, 6.44], "O51": [7.61, 6.94, 9.65], "O52": [8.81, 10.78, 0.35], "O53": [3.31, 1.77, 8.94], "O55": [5.01, 6.28, 8.87], "O56": [1.58, 10.65, 1.34], "O57": [2.62, 7.47, 10.01], "O58": [3.75, 5.36, 0.11], "O63": [9.79, 8.69, 10.26], "O66": [2.93, 7.65, 7.47], "O67": [7.39, 7.4, 1.1], "Te69": [5.98, 4.83, 6.66], "Te70": [8.93, 6.56, 1.86], "Te72": [7.99, 9.24, 10.34], "Te73": [1.51, 8.85, 7.14], "Te77": [12.37, 4.65, 8.14], "Te79": [4.3, 10.11, 5.17], "Te81": [2.65, 6.82, 0.45], "Te82": [5.51, 7.4, 3.81], "Te84": [2.74, 2.6, 5.69], "Te89": [11.07, 6.99, 10.56], "Te91": [3.48, 3.46, 10.19], "Te92": [9.78, 4.36, 4.88], "Te95": [8.07, 3.05, 8.97], "Te99": [9.58, 11.81, 8.48], "Ge102": [11.14, 2.88, 10.92]}}, {"charge": "0", "unpaired_electrons": 0, "lowest_of_the_charges_tried_at_fermi_levels": "above 0.81 eV and below 2.45 eV", "formation_energy_in_r2scan_ev": -1.24, "bonds_of_the_added_Ge": "O at 1.72, O at 1.75, O at 1.77, O at 1.82 Å", "unpaired_electrons_tried_in_either_method": [0], "starts": {"HSE06": 2, "r²SCAN": 14}, "largest_force_ev_per_angstrom": 0.023, "relaxed_positions_of_atoms_that_moved_over_0.15_angstrom": {"O1": [2.34, 4.35, 9.02], "O2": [6.46, 3.95, 1.73], "O3": [2.25, 2.69, 11.24], "O4": [11.43, 3.97, 9.71], "O6": [5.53, 6.14, 5.28], "O7": [8.12, 10.2, 8.77], "O11": [8.21, 5.84, 3.37], "O12": [7.07, 3.3, 10.53], "O15": [9.46, 11.5, 6.66], "O17": [0.89, 2.51, 7.89], "O18": [10.33, 1.71, 8.24], "O19": [0.26, 1.25, 0.03], "O22": [5.31, 7.97, -0.35], "O24": [7.89, 1.11, 8.91], "O25": [0.71, 7.71, 5.95], "O28": [6.59, 3.16, 7.9], "O29": [0.53, 8.46, -0.03], "O31": [11.33, 6.75, 8.83], "O32": [7.85, 5.27, 6.82], "O36": [0.89, 5.8, 11.2], "O39": [2.43, 9.94, 5.88], "O43": [4.05, 8.22, 4.87], "O44": [8.73, 5.19, 0.6], "O45": [7.63, 7.87, 6.26], "O46": [4.78, 9.09, 2.47], "O47": [10.02, 6.24, 5.75], "O48": [10.8, 3.77, 6.43], "O49": [6.17, 3.59, 5.24], "O51": [7.6, 6.99, 9.66], "O52": [8.8, 10.84, 0.31], "O53": [3.61, 1.86, 8.89], "O55": [5.03, 6.31, 8.84], "O56": [1.58, 10.64, 1.33], "O57": [2.62, 7.47, 9.98], "O58": [3.76, 5.38, 0.12], "O63": [9.77, 8.67, 10.34], "O64": [9.17, 0.89, 2.32], "O66": [2.95, 7.69, 7.46], "O67": [7.35, 7.4, 1.11], "Te69": [6.01, 4.83, 6.66], "Te70": [8.9, 6.57, 1.87], "Te72": [7.97, 9.23, 10.35], "Te73": [1.51, 8.89, 7.15], "Te75": [4.19, 7.96, 9.02], "Te77": [12.39, 4.52, 8.19], "Te79": [4.29, 10.13, 5.19], "Te81": [2.67, 6.84, 0.43], "Te82": [5.49, 7.42, 3.83], "Te89": [11.07, 6.98, 10.61], "Te91": [3.57, 3.42, 10.17], "Te92": [9.8, 4.39, 4.96], "Te95": [8.16, 3.01, 8.96], "Te99": [9.63, 11.75, 8.45], "Ge102": [11.15, 2.79, 11.07]}}, {"charge": "−1", "unpaired_electrons": 1, "carriers": "some trapped elsewhere in the film", "formation_energy_in_r2scan_ev": 1.49, "correction_included_in_hse06_ev": 0.13, "bonds_of_the_added_Ge": "O at 1.74, O at 1.76, O at 1.77, O at 1.77 Å", "atoms_with_most_spin": [{"atom": "Te70", "spin": 0.6, "from_the_added_atom_angstrom": 5.0, "bonds": "O at 1.89, O at 2.00, O at 2.07 Å"}, {"atom": "O67", "spin": 0.1, "from_the_added_atom_angstrom": 6.0, "bonds": "Te at 1.99, Te at 2.00 Å"}], "other_minima": [{"uncorrected_energy_over_this_in_hse06_ev": 0.59, "unpaired_electrons": 1, "carriers": "on or beside the defect"}], "unpaired_electrons_tried_in_either_method": [1], "starts": {"HSE06": 2, "r²SCAN": 21}, "largest_force_ev_per_angstrom": 0.023, "relaxed_positions_of_atoms_that_moved_over_0.15_angstrom": {"O1": [2.73, 4.27, 8.98], "O3": [2.36, 2.66, 11.25], "O4": [11.38, 4.08, 9.81], "O5": [1.51, 1.17, 5.87], "O6": [5.69, 6.06, 5.11], "O7": [8.22, 10.24, 8.77], "O11": [8.66, 4.7, 3.36], "O18": [10.25, 1.86, 8.19], "O19": [0.29, 1.29, -0.05], "O21": [10.24, 8.51, 6.51], "O24": [7.85, 1.2, 8.9], "O25": [0.76, 7.69, 5.88], "O28": [6.5, 3.32, 8.07], "O29": [0.6, 8.52, -0.04], "O31": [11.25, 6.74, 9.03], "O32": [7.82, 5.2, 6.76], "O36": [0.96, 5.84, 11.29], "O39": [2.44, 9.96, 5.81], "O41": [1.03, 10.47, 9.97], "O43": [4.07, 8.18, 4.86], "O44": [8.61, 5.18, 0.77], "O46": [4.75, 9.1, 2.47], "O47": [9.6, 6.36, 5.24], "O48": [10.67, 4.78, 7.18], "O49": [6.08, 3.48, 5.36], "O50": [4.28, 0.71, 6.47], "O51": [7.74, 7.03, 9.56], "O52": [8.79, 10.83, 0.31], "O53": [3.71, 1.74, 8.91], "O55": [5.16, 6.46, 8.69], "O56": [1.57, 10.71, 1.31], "O57": [2.68, 7.38, 9.91], "O58": [3.9, 5.37, 0.17], "O60": [1.49, 7.82, 3.09], "O62": [8.54, 2.16, 4.86], "O63": [9.83, 8.69, 10.43], "O66": [2.96, 7.73, 7.41], "O67": [7.46, 7.48, 0.93], "Te69": [5.97, 4.82, 6.69], "Te70": [8.57, 6.41, 2.2], "Te72": [8.03, 9.23, 10.32], "Te73": [1.52, 8.91, 7.08], "Te75": [4.21, 8.02, 8.97], "Te77": [12.18, 4.82, 8.25], "Te79": [4.34, 10.09, 5.18], "Te80": [1.56, 0.35, 9.64], "Te81": [2.8, 6.83, 0.4], "Te82": [5.48, 7.4, 3.78], "Te83": [6.4, 6.36, 10.67], "Te84": [2.75, 2.57, 5.83], "Te89": [11.11, 7.03, 10.83], "Te90": [11.63, 1.64, 6.76], "Te91": [3.76, 3.4, 10.17], "Te92": [9.82, 4.4, 4.8], "Te95": [8.13, 3.09, 9.07], "Te96": [9.04, 6.83, 7.04], "Te97": [11.92, 10.55, 0.06], "Te98": [2.27, 6.45, 4.0], "Te99": [9.63, 11.87, 8.43], "Ge102": [11.15, 2.82, 11.04]}}, {"charge": "−2", "unpaired_electrons": 0, "carriers": "some trapped elsewhere in the film", "lowest_of_the_charges_tried_at_fermi_levels": "above 2.45 eV", "formation_energy_in_r2scan_ev": 2.7, "correction_included_in_hse06_ev": 0.42, "bonds_of_the_added_Ge": "O at 1.74, O at 1.76, O at 1.77, O at 1.77 Å", "trapped_pairs": [{"what": "a pair of electrons", "mainly_on": [{"atom": "Te70", "share": 0.54, "from_the_added_atom_angstrom": 5.2, "bonds": "O at 1.98, O at 2.12, O at 2.13 Å"}]}], "other_minima": [{"uncorrected_energy_over_this_in_hse06_ev": 0.74, "unpaired_electrons": 0, "carriers": "on or beside the defect"}], "unpaired_electrons_tried_in_either_method": [0, 2], "starts": {"HSE06": 4, "r²SCAN": 23}, "largest_force_ev_per_angstrom": 0.028, "relaxed_positions_of_atoms_that_moved_over_0.15_angstrom": {"O1": [2.67, 4.29, 9.02], "O3": [2.34, 2.68, 11.27], "O4": [11.43, 4.14, 9.82], "O5": [1.5, 1.18, 5.88], "O6": [5.69, 6.01, 5.09], "O7": [8.19, 10.39, 8.77], "O9": [0.42, 11.74, 7.73], "O11": [8.7, 4.65, 3.37], "O18": [10.25, 1.94, 8.2], "O19": [0.28, 1.32, -0.07], "O21": [10.19, 8.51, 6.49], "O23": [8.96, 9.21, 4.29], "O24": [7.85, 1.29, 8.94], "O25": [0.74, 7.68, 5.89], "O27": [9.42, 2.58, 10.8], "O28": [6.48, 3.35, 8.11], "O29": [0.58, 8.57, -0.08], "O31": [11.28, 6.78, 9.01], "O32": [7.79, 5.18, 6.77], "O33": [4.44, 2.34, 1.64], "O36": [0.92, 5.9, 11.31], "O39": [2.44, 9.94, 5.82], "O41": [1.03, 10.51, 9.95], "O43": [4.05, 8.16, 4.86], "O44": [8.47, 5.29, 0.86], "O47": [9.58, 6.33, 5.26], "O48": [10.65, 4.8, 7.22], "O49": [6.1, 3.42, 5.4], "O50": [4.27, 0.76, 6.46], "O51": [7.78, 6.81, 9.56], "O52": [8.76, 10.8, 0.3], "O53": [3.72, 1.77, 8.92], "O54": [6.12, 1.65, 3.67], "O55": [5.11, 6.33, 8.61], "O56": [1.58, 10.72, 1.3], "O57": [2.73, 7.4, 9.93], "O58": [3.85, 5.37, 0.21], "O60": [1.46, 7.81, 3.09], "O62": [8.55, 2.14, 4.83], "O63": [9.84, 8.76, 10.29], "O66": [2.93, 7.7, 7.42], "O67": [7.71, 7.73, 0.83], "O68": [11.41, 9.82, 1.95], "Te69": [5.95, 4.76, 6.75], "Te70": [8.52, 6.53, 2.39], "Te72": [8.03, 9.27, 10.28], "Te73": [1.53, 8.89, 7.09], "Te75": [4.3, 7.93, 8.95], "Te77": [12.18, 4.87, 8.24], "Te79": [4.33, 10.06, 5.17], "Te80": [1.55, 0.39, 9.62], "Te81": [2.78, 6.86, 0.41], "Te82": [5.46, 7.33, 3.77], "Te83": [6.58, 6.38, 10.88], "Te84": [2.75, 2.56, 5.85], "Te86": [5.09, 3.22, 3.22], "Te88": [6.94, 1.42, 5.43], "Te89": [11.07, 7.09, 10.8], "Te90": [11.6, 1.68, 6.77], "Te91": [3.74, 3.46, 10.21], "Te92": [9.83, 4.37, 4.8], "Te94": [7.8, 9.78, 5.69], "Te95": [8.16, 3.17, 9.12], "Te96": [9.01, 6.81, 7.05], "Te97": [11.93, 10.6, 0.04], "Te98": [2.23, 6.44, 4.01], "Te99": [9.6, 11.92, 8.45], "Te100": [8.08, 3.28, 1.14], "Ge102": [11.15, 2.87, 11.03]}}]}